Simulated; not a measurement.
{"formula": "MnF2", "space_group": "P4_2/mnm", "property": "sound speeds, the Debye temperature, and rough estimates of the thermal conductivity", "method": {"name": "Christoffel's equation for sound, starting from the crystal as relaxed in RPBE", "program": "dft", "run_in": "RPBE", "by_quantity": ["Debye temperature, longitudinal speed of sound, transverse speed of sound: RPBE, from the elastic constants"], "in_general": "The elastic constants, from strained cells in the ground state's own method, give the speeds and the Debye temperature. Cahill's model gives the conductivity of a glass, and Slack's formula a rough one for the crystal, with no scattering calculated and the anharmonicity guessed from Poisson's ratio. In our test on 51 measured crystals, with r²SCAN's elastic constants, Slack's was typically off by a factor of 2.6, either way. The ground state's own program gives the stresses. Our own scripts fit the elastic constants to them, and apply the published formulas."}, "values": {"longitudinal_sound_speed_of_a_polycrystal_in_km/s": 5.43, "shear_sound_speed_of_a_polycrystal_in_km/s": 2.69, "Debye_mean_of_the_sound_speeds_in_km/s": 2.95, "highest_sound_speed_in_any_direction_in_km/s": 6.15, "lowest_sound_speed_in_any_direction_in_km/s": 1.83, "acoustic_impedance_of_a_polycrystal_in_MRayl": 19.7, "Debye_temperature_from_the_elastic_constants_in_K": 363, "least_lattice_thermal_conductivity_at_300_K_by_Cahill's_model_in_W/(m_K)": 0.91, "lattice_thermal_conductivity_at_300_K_by_Slack's_formula_in_W/(m_K)": 2.7}, "structure": {"cell": {"a": 5.03, "c": 3.362}, "sites": [["Mn", "2a", 0, 0, 0], ["F", "4f", 0.3044, 0.3044, 0]], "relaxed_in": "RPBE", "starting_structure": "a measured one from the Crystallography Open Database"}, "notes_on_the_results": {"notes": ["Sound, from the elastic constants by the DFT code's RPBE: in a polycrystal 5.43 km/s lengthwise and 2.69 in shear, from a bulk modulus of 72.1 GPa, a shear modulus of 26.3 GPa and a density of 3.63 g/cm³. Its acoustic impedance is 19.7 MRayl.", "The three waves' speeds in km/s are 4.84, 3.89 and 2.60 along a; 6.15, 2.60 and 2.60 along c. Over all directions they range from 1.83 to 6.15.", "Debye temperature: 363 K, from a mean speed of 2.95 km/s, which is over the single crystal's directions and weights the slowest waves most.", "Cahill's model gives 0.91 W/(m K) at 300 K for the conductivity that its lattice would have as a glass, which is roughly the least that it could have.", "Slack's formula gives 2.7 W/(m K) at 300 K, for 6 atoms in the primitive cell and a Grüneisen parameter of 2.03, which is only guessed from Poisson's ratio, 0.34. No scattering of phonons was calculated."]}, "run_times": {"this_calculation": ["RPBE relaxation in a fixed cell for the elastic constants, 2 runs (6 atoms, 192 k-points, spin-polarised, 3 steps): 8 to 10 s each on 16 vCPUs (Intel Xeon).", "RPBE relaxation in a fixed cell for the elastic constants, 3 runs (6 atoms, 192 k-points, spin-polarised): from 6 s (1 step) to 14 s (4 steps) on 4 vCPUs (Intel Xeon), summing to 31 s.", "Together these used 6.9 vCPU-minutes."]}}